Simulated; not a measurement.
{"formula": "Hf4Zn2CN", "space_group": "P-3m1", "property": "orbital make-up of the electronic states", "method": {"name": "r²SCAN, with Löwdin's projections of the states", "program": "our DFT code", "known_error": "In our tests on 61 crystals, our DFT code and VASP agreed within 0.05 eV on a centre and 1 point on a share nine times in ten, but another choice of orbitals often changes a share by 10 to 60% of itself, and typically moves a centre by 0.1 eV, or by 0.3 for an early metal's d and 0.7 for a metal's p."}, "notes": ["Our DFT code projects the states on free atoms' orbitals, made orthogonal by Löwdin's method, and our own script averages over energy, so counts and shares are approximate.", "A shell's centre is the mean energy of the middle 80% of its filled states, over all its element's atoms, and its marks are the means around their 10% and 90% points. Its count includes its share of the bonds, so a formally empty shell has one too.", "What a shell has below the lowest energy that is counted, as in the 2s bands of N, O and F, is left out, so its count can be short.", "In our tests against measurement (in arXiv:1505.05245 and arXiv:2007.11150), r²SCAN put the d states of Zn and Cd 1.6 to 3.2 eV too high.", "Energies are from the Fermi level, and states are counted down to −12 eV, or −17 for Zn 3d. A shell may have gaps between its marks, so its centre is a mean and needn't be a level. Weight in a distant band can pull a mark far out, and the centre too.", "Densities of states are of both spins, and are converged to about 5%, except beside narrow peaks and in dips. Those at the Fermi level are averaged over about 0.1 eV, so beside a steep edge they take in its tail.", "The rest of the states lies in shells that aren't named, such as most elements' outer s, or in no orbital, as between the atoms. Most metals' empty p shells aren't projected on, so their neighbours' counts and shares take in part of that weight.", "These states are calculated without spin–orbit coupling, which would split Hf 5d."], "structure": {"cell": {"a": 3.242, "c": 13.985}, "sites": [["Hf", "2d", "1/3", "2/3", 0.0902], ["Hf", "2d", "1/3", "2/3", 0.4119], ["Zn", "2d", "1/3", "2/3", 0.7473], ["C", "1a", 0, 0, 0], ["N", "1b", 0, 0, 0.5]], "relaxed_in": "r²SCAN", "starting_structure": "a calculated one from the Open Quantum Materials Database"}, "values": {"filled_shells": {"Hf 5d": {"electrons_per_atom": 3.0, "centre_eV": -2.61, "lower_mark_eV": -6.7, "upper_mark_eV": -0.4}, "Zn 3d": {"electrons_per_atom": 9.9, "centre_eV": -6.92, "lower_mark_eV": -7.1, "upper_mark_eV": -6.7}, "C 2p": {"electrons_per_atom": 3.4, "centre_eV": -3.48, "lower_mark_eV": -5.2, "upper_mark_eV": -2.1}, "N 2p": {"electrons_per_atom": 4.1, "centre_eV": -5.65, "lower_mark_eV": -7.0, "upper_mark_eV": -4.1}}, "states_at_the_fermi_level_per_eV_per_atom": 0.44, "mean_states_per_eV_per_atom_in_ranges_from_the_fermi_level": {"−1.5 to 0 eV": 0.6, "−0.3 to 0 eV": 0.43, "0 to 0.3 eV": 0.45, "0 to 1.5 eV": 0.35}, "shares_at_the_fermi_level_percent": {"Hf 5d": 74, "C 2p": 3, "N 2p": 3, "Zn 3d": 1, "the rest": 19}, "states_at_the_fermi_level_per_eV_per_atom_of_its_element": {"Hf 5d": 0.65, "Zn 3d": 0.021, "C 2p": 0.1, "N 2p": 0.089}}, "ground_state": {"method": "r²SCAN", "program": "our DFT code", "energy_above_hull_meV_per_atom": 116, "magnetic_order": "none"}, "notes_on_the_results": {"notes": ["Within 1.5 eV of the Fermi level the density of states, per eV and atom and averaged over about 0.1 eV, is highest (0.83) at −0.75 eV. It stays above half of that from −1.68 to +0.23 eV, which reaches beyond those 1.5 eV. Within 1.5 eV of the Fermi level it is lowest (0.25) at +0.90 eV."]}, "run_times": {"this_property": ["Our DFT code, r²SCAN single point with density of states (8 atoms, 507 k-points, 2,645-point k-mesh for the density of states): 16 s on 16 vCPUs (AMD EPYC)."]}}